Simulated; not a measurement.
{"formula": "LaAtBr2", "space_group": "P2_1/m", "property": "refractive index and optical absorption", "method": {"name": "r²SCAN+rVV10 by independent particles, moved to HSE06's gap, without excitons, local fields, phonons or spin–orbit coupling", "program": "dft", "known_error": "In our tests on 54 crystals with direct gaps over 1.2 eV, it missed the refractive index measured below the gap by 3% on average, while Abbe numbers were about a quarter too high, and absorption near the edge was often only half the measured."}, "notes": ["If p, d or f levels of At form a band edge, spin–orbit coupling mixes them, which can brighten a weak or forbidden transition, though not one that parity forbids. r²SCAN+rVV10 misplaces the f levels of La, so the transitions from or to them are unreliable.", "The onsets rest on HSE06's gap, which is too narrow in such halides, and leave out excitons, which lower a real edge and so take back part of that error. In our tests on five, that gap lay from 1.5 eV under the measured edge of absorption to 0.3 above it.", "The remaining notes are on the crystal's structure and ground state.", "Nearly all the compounds of At from which the hull is built are copies of like elements' compounds, so a missing competing phase is likelier than usual.", "Spin–orbit coupling, left out unless a result names it, is strong in At. In our r²SCAN tests it raised four astatides' formation energies by 0.2 eV per At atom, lowered KAtF₄'s by as much, and narrowed the astatides' gaps by up to 0.9 eV.", "The gap of a halide in r²SCAN+rVV10 is typically 25 to 35% too narrow, by our tests.", "With spin–orbit coupling a gap in r²SCAN+rVV10 is usually too narrow, so it needn't be nearer the real one than the gap without."], "caution": "Some of these results are doubtful; see the notes after them.", "values": {"refractive_index_at_long_wavelengths": 2.2, "electronic_permittivity": 4.85, "refractive_index_at_589_nm": 2.3, "refractive_index_at_589_nm_by_polarisation": {"along a": 2.23, "along b": 2.33, "perpendicular to the ab plane": 2.33}, "birefringence_at_long_wavelengths": 0.086, "birefringence_at_589_nm": 0.109, "abbe_number": 17, "onset_of_direct_absorption_at_1_per_μm_eV": 3.63, "onset_above_band_gap_eV": 0.18, "onset_of_direct_absorption_at_10_per_μm_eV": 3.84, "direct_absorption_at_589_nm_per_μm": 0, "efficiency_of_an_ideal_solar_cell_0.5_μm_thick_by_direct_absorption_percent": 0.8}, "structure": {"cell": {"a": 7.791, "b": 4.607, "c": 8.355, "beta": 114.88}, "sites": [["La", "2e", 0.1746, 0.25, 0.3391], ["At", "2e", 0.7593, 0.25, 0.9306], ["Br", "2e", 0.0987, 0.25, 0.6821], ["Br", "2e", 0.6035, 0.25, 0.4085]], "relaxed_in": "r²SCAN+rVV10", "starting_structure": "a guess, made by putting other elements into another crystal's structure, with its cell estimated from like compounds, by learned potentials and a fit to DFT's volumes"}, "ground_state": {"method": "r²SCAN+rVV10", "program": "dft", "energy_above_hull_meV_per_atom": 1, "magnetic_order": "none"}, "notes_on_the_results": {"notes": ["Every transition is moved up by 0.78 eV, which makes the least direct gap 3.45 eV, as in HSE06. That is also its band gap.", "The transition across r²SCAN+rVV10's least direct gap, at Γ, is forbidden or nearly so: its Kane energy 2|p|²/m is under 0.01 eV. The first transition at that point whose mean Kane energy is 1 eV or more lies 1.43 eV higher.", "The polarisations' onsets lie close together: their spread, from where one reaches 1 per μm to where all do, is 0.06 eV.", "Up to 10 eV, the mean ε₂, smoothed by 0.1 eV, has peaks of 2.0 at 4.0 eV and 8.2 at 6.3 eV.", "Spin–orbit coupling, which is left out, narrows the least direct gap by 0.72 eV, and may move the onsets by as much. The Abbe number would be lower, with the edge so near to blue light. A solar cell's efficiency could be far from this one."]}, "run_times": {"this_property": ["HSE06 single point with band energies (8 atoms, 45 k-points, bands at 8 k-points): 30 s on 16 vCPUs (Intel Xeon).", "r²SCAN+rVV10 single point with independent-particle optics, 2 runs (8 atoms, 60 k-points): 46 s (1 k-point for the optics, 44 empty bands) and 8.4 min (71 empty bands, k·p interpolation between the k-points) on 4 vCPUs (Intel Xeon).", "Together these used 45 vCPU-minutes."]}}